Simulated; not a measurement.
{"formula": "Na2BeGeTe4", "space_group": "I-4", "property": "refractive index and optical absorption", "method": {"name": "r²SCAN+rVV10 by independent particles, moved to HSE06's gap, without excitons, local fields, phonons or spin–orbit coupling", "program": "dft", "known_error": "In our tests on 54 crystals with direct gaps over 1.2 eV, it missed the refractive index measured below the gap by 3% on average, while Abbe numbers were about a quarter too high, and absorption near the edge was often only half the measured."}, "notes": ["If p, d or f levels of Te form a band edge, spin–orbit coupling mixes them, which can brighten a weak or forbidden transition, though not one that parity forbids.", "The onsets share the error of HSE06's gap. In our tests on 150 semiconductors to which it gave 1 to 4 eV, HSE06 missed the measured gap by 0.3 eV on average, and was up to about 1 eV too narrow in ionic ones.", "Coordinates of k are in the reciprocal axes of the conventional cell.", "The remaining notes are on the crystal's structure and ground state.", "Without spin–orbit coupling, a narrow gap in r²SCAN+rVV10 of a compound of Sb, Te, Hg or Tl can be too wide as well as too narrow."], "caution": "Some of these results are doubtful; see the notes after them.", "values": {"refractive_index_at_long_wavelengths": 2.63, "electronic_permittivity": 6.94, "refractive_index_at_589_nm": 3.07, "refractive_index_at_589_nm_by_polarisation": {"across c": 3.11, "along c": 3.0}, "birefringence_at_long_wavelengths": 0.127, "birefringence_at_589_nm": 0.111, "abbe_number": null, "onset_of_direct_absorption_at_1_per_μm_eV": 2.31, "onset_above_band_gap_eV": 0.78, "onset_of_direct_absorption_at_10_per_μm_eV": 2.58, "direct_absorption_at_589_nm_per_μm": 0.13, "efficiency_of_an_ideal_solar_cell_0.5_μm_thick_by_direct_absorption_percent": 11.0}, "structure": {"cell": {"a": 7.127, "c": 9.572}, "sites": [["Na", "2a", 0, 0, 0], ["Na", "2c", 0, 0.5, 0.25], ["Be", "2b", 0, 0, 0.5], ["Ge", "2d", 0, 0.5, 0.75], ["Te", "8g", 0.1827, 0.2466, 0.6106]], "relaxed_in": "r²SCAN+rVV10", "starting_structure": "a calculated one from the Alexandria database"}, "ground_state": {"method": "r²SCAN+rVV10", "program": "dft", "energy_above_hull_meV_per_atom": 45, "magnetic_order": "none"}, "notes_on_the_results": {"notes": ["Every transition is moved up by 0.48 eV, which makes the least direct gap 2.10 eV, as in HSE06. The band gap in HSE06 is 1.53 eV, and without phonons nothing is absorbed between the two.", "The transition across r²SCAN+rVV10's least direct gap, at the zone-boundary point k = (0, 0, 1), is weak: its Kane energy 2|p|²/m is 0.21 eV, as a mean over polarisations (0.31 across c and 0.00 along c). That is summed over the 2 transitions within about 0.03 eV of the lowest. The first transition at that point whose mean Kane energy is 1 eV or more lies 1.49 eV higher.", "The polarisations' onsets lie close together: their spread, from where one reaches 1 per μm to where all do, is 0.05 eV.", "Up to 9 eV, the mean ε₂, smoothed by 0.1 eV, has peaks of 7.3 at 2.9 eV, 11 at 4.8 eV and 10 at 5.9 eV.", "Light of 589 nm lies above the direct gap, so the index there is the real part of a complex one, which we haven't tested and which can change fast with the wavelength. The mean index rises by 0.8283 from 656 to 486 nm, for an Abbe number of 2.5, which doesn't count, since the crystal absorbs at or near those wavelengths.", "Sunlight (AM1.5G) offers 27.9 mA/cm² above the band gap of 1.53 eV, of which a film 500 nm thick on a mirror, with no reflection at its front, absorbs 9.9 by direct transitions. With only the radiative loss of a perfect absorber with that gap, a film's efficiency would be 11.0%. With so indirect a gap a real film also absorbs with a phonon's help, as silicon does, and could be far more efficient.", "Spin–orbit coupling, which is left out, narrows the least direct gap by 0.05 eV, and may move the onsets by as much."]}, "run_times": {"this_property": ["HSE06 single point with band energies (8 atoms, 4×4×4 k-mesh, bands at 1 k-point): 18 s on 16 vCPUs (Intel Xeon).", "r²SCAN+rVV10 single point with independent-particle optics (8 atoms, 4×4×4 k-mesh, 92 bands, k·p interpolation between the k-points): 55 s on 4 vCPUs (Intel Xeon).", "r²SCAN+rVV10 single point with independent-particle optics (8 atoms, 4×4×4 k-mesh, 1 k-point for the optics, 16 empty bands): 37 s on 4 vCPUs (Intel Xeon).", "Together these used 11 vCPU-minutes."]}}